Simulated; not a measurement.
{"formula": "Sr2YAgS4", "space_group": "P2/m", "property": "refractive index and optical absorption", "method": {"name": "r²SCAN by independent particles, moved to HSE06's gap, without excitons, local fields, phonons or spin–orbit coupling", "program": "dft", "known_error": "In our tests on 54 crystals with direct gaps over 1.2 eV, it missed the refractive index measured below the gap by 3% on average, while Abbe numbers were about a quarter too high, and absorption near the edge was often only half the measured."}, "notes": ["The onsets share the error of HSE06's gap. In our tests on 80 compounds of Cu or Ag, HSE06 missed the measured gap by 0.35 eV on average, and was usually too narrow.", "Coordinates of k are in the reciprocal axes of the conventional cell.", "The remaining notes are on the crystal's structure and ground state.", "r²SCAN puts Cu's and Ag's filled d levels too high, so such a compound's gap is typically 0.6 to 1.1 eV too narrow, and can close."], "structure": {"cell": {"a": 7.058, "b": 4.121, "c": 7.118, "beta": 109.71}, "sites": [["Ag", "1a", 0, 0, 0], ["Sr", "1e", 0.5, 0.5, 0], ["Sr", "1g", 0.5, 0, 0.5], ["Y", "1f", 0, 0.5, 0.5], ["S", "2m", 0.2318, 0, 0.7334], ["S", "2n", 0.2303, 0.5, 0.2542]], "relaxed_in": "r²SCAN", "starting_structure": "a calculated one from the Alexandria database"}, "values": {"refractive_index_at_long_wavelengths": 2.29, "electronic_permittivity": 5.23, "refractive_index_at_589_nm": 2.4, "refractive_index_at_589_nm_by_polarisation": {"at 37° from a": 2.37, "along b": 2.41, "at 18° from c": 2.44}, "birefringence_at_long_wavelengths": 0.053, "birefringence_at_589_nm": 0.073, "abbe_number": null, "onset_of_direct_absorption_at_1_per_μm_eV": 3.07, "onset_above_band_gap_eV": 1.18, "onset_of_direct_absorption_at_10_per_μm_eV": 3.82, "direct_absorption_at_589_nm_per_μm": 0, "efficiency_of_an_ideal_solar_cell_0.5_μm_thick_by_direct_absorption_percent": 3.1}, "ground_state": {"method": "r²SCAN", "program": "dft", "energy_above_hull_meV_per_atom": 80, "magnetic_order": "none"}, "notes_on_the_results": {"notes": ["Every transition is moved up by 0.66 eV, which makes the least direct gap 2.43 eV, as in HSE06. The band gap in HSE06 is 1.89 eV, and without phonons nothing is absorbed between the two.", "The transition across r²SCAN's least direct gap, at a point near k = (0.1, 0, −0.25), is forbidden or nearly so: its Kane energy 2|p|²/m is under 0.01 eV. The first transition at that point whose mean Kane energy is 1 eV or more lies 1.58 eV higher.", "Direct absorption that is under 1 per μm, but can still matter in a thick piece, begins at the least direct gap of 2.43 eV.", "Some polarisation reaches 1 per μm at 3.01 eV, and at 3.24 eV all of them do, a spread of 0.23 eV. The first polarisation lies at 12° from c and the last at 38° from a, 84° apart.", "Up to 9 eV, the mean ε₂, smoothed by 0.1 eV, has peaks of 5.9 at 5.2 eV and 7.9 at 6.8 eV.", "The mean index rises by 0.1008 from 656 to 486 nm, for an Abbe number of 13.9, which doesn't count, since the crystal absorbs at or near those wavelengths.", "Sunlight (AM1.5G) offers 17.2 mA/cm² above the band gap of 1.89 eV, of which a film 500 nm thick on a mirror, with no reflection at its front, absorbs 2.2 by direct transitions. With only the radiative loss of a perfect absorber with that gap, a film's efficiency would be 3.1%. With so indirect a gap a real film also absorbs with a phonon's help, as silicon does, and could be far more efficient."]}, "run_times": {"this_property": ["HSE06 single point with band energies (8 atoms, 80 k-points, bands at 7 k-points): 22 s on 16 vCPUs (AMD EPYC).", "r²SCAN single point with independent-particle optics, 2 runs (8 atoms, 96 k-points): 17 s (1 k-point for the optics, 30 empty bands) and 5.0 min (52 empty bands, k·p interpolation between the k-points) on 4 vCPUs (AMD EPYC).", "Together these used 27 vCPU-minutes."]}}